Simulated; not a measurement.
{"material": "amorphous Si oxynitride with 38% N", "nominal_atomic_percent": {"N": 23.82, "O": 38.87, "Si": 37.3}, "how_its_cells_were_made": "The learned potential PET-MAD-S 1.6 cooled 6 melts of about 100 atoms (starting temperature 3600 to 4400 K) at 80 to 98 K/ps, with its pressure corrected to DFT's, to 45% of their starting temperature, and then to 300 K in a few ps. VASP, in r²SCAN+rVV10 without spin, then relaxed each glass's atoms and volume at 0 K. Springs kept the hot anions from pairing. So fast a quench leaves more disorder than a real glass has, and the composition may really crystallise or unmix.", "cell": "Number 4 of 6. One cell's values scatter about the glass's.", "atoms_in_the_cell": {"N": 24, "O": 38, "Si": 37}, "structure": {"method": "A learned potential's quench, last relaxed in r²SCAN+rVV10 by our DFT code.", "cubic_cell_side_angstrom": 10.468, "positions_angstrom": {"N": [[7.52, 9.24, 2.55], [9.79, 8.7, 8.44], [7.43, 5.43, 4.4], [8.49, 6.68, 6.76], [8.39, 6.2, 9.88], [9.59, 5.05, 1.91], [1.48, 0.95, 4.15], [4.85, 3.41, 8.34], [5.46, 0.6, 9.08], [0.0, 2.43, 2.62], [5.79, 7.81, 4.28], [3.64, 5.88, 7.83], [5.79, 5.56, 9.83], [7.37, 8.75, 8.91], [9.99, 4.36, 4.58], [7.04, 6.6, 1.99], [1.65, 9.49, 2.74], [3.53, 1.78, 0.57], [9.2, 7.19, 3.83], [6.23, 5.18, 7.2], [5.72, 1.82, 1.59], [1.3, 2.8, 6.28], [4.56, 8.19, 9.17], [0.85, 0.33, 6.96]], "O": [[3.31, 5.86, 0.03], [8.65, 0.89, 9.14], [1.28, 5.62, 6.47], [4.8, 5.5, 3.51], [2.15, 4.65, 4.25], [9.58, 2.67, 7.79], [9.76, 3.15, 10.45], [7.48, 3.28, 9.1], [5.42, 1.67, 6.46], [1.87, 8.07, 7.48], [3.25, 1.39, 7.59], [7.98, 9.0, 5.28], [9.58, 1.82, 5.18], [5.76, 9.57, 6.94], [2.54, 8.21, 0.54], [1.55, 4.07, 1.05], [1.63, 6.52, 2.07], [3.61, 7.82, 2.93], [7.79, 0.93, 6.64], [8.12, 1.44, 1.26], [4.19, 4.09, 5.65], [4.68, 9.83, 0.74], [2.58, 10.25, 9.58], [0.62, 6.06, 10.2], [9.01, 9.73, 0.43], [6.23, 0.13, 4.54], [1.39, 2.05, 9.19], [3.5, 9.45, 4.95], [7.13, 4.09, 1.13], [9.56, 7.62, 1.32], [3.34, 6.95, 5.46], [9.66, 0.02, 2.89], [10.45, 8.5, 5.83], [7.94, 3.65, 6.16], [3.86, 0.7, 3.1], [7.85, 2.84, 3.37], [1.0, 0.86, 0.99], [3.87, 3.26, 3.06]], "Si": [[8.51, 10.42, 1.78], [1.7, 1.75, 7.64], [6.33, 0.4, 6.13], [2.48, 6.69, 6.84], [2.71, 10.29, 3.81], [0.02, 3.6, 1.4], [9.11, 5.49, 3.6], [9.43, 2.88, 3.83], [9.05, 7.8, 5.45], [5.79, 9.32, 8.56], [2.11, 1.15, 10.36], [4.59, 4.64, 7.1], [7.54, 5.27, 6.13], [4.34, 6.42, 9.35], [7.04, 5.65, 0.52], [6.22, 6.29, 3.53], [2.23, 8.05, 2.12], [6.83, 9.17, 4.12], [4.12, 1.98, 2.18], [0.66, 0.63, 2.6], [8.91, 2.48, 9.27], [6.27, 4.3, 8.73], [3.57, 9.12, 10.22], [4.76, 1.77, 7.93], [0.56, 9.06, 7.26], [8.35, 7.74, 2.37], [0.74, 1.32, 5.55], [5.02, 0.9, 0.27], [4.08, 7.99, 4.46], [7.17, 2.63, 1.86], [3.74, 4.43, 4.13], [1.88, 5.64, 0.71], [8.73, 9.76, 9.32], [1.08, 4.35, 5.45], [8.63, 2.29, 6.55], [8.47, 7.4, 8.44], [9.7, 6.21, 0.54]]}}, "density": {"method": "The volume that VASP's r²SCAN+rVV10 gave after the learned potential's quench.", "known_error": "It was 4% from the measured density (root mean square) in 45 oxide glasses and dense films.", "g_per_cm3": 2.87}, "thermal_conductivity": {"method": "Calculated by the harmonic theory of Allen and Feldman, in r²SCAN+rVV10 without spin, by our plane-wave PAW DFT code. That relaxed the cell's atoms again at its volume, to 0.003 eV/Å, and found its force constants by perturbation theory, at 500 eV and Γ. They were interpolated to 4×4×4 wavevectors, with the long-ranged forces of the Born charges. A mode's diffusivity sums its couplings to the others by the heat flux, and we gave that sum's delta function a Gaussian's standard deviation of 1.7 meV, which is four spacings of the lower half of the modes. The modes have Bose–Einstein statistics, and the structure is frozen at every temperature. Anharmonicity, the long free paths of sound waves, any electrons' heat and a film's interfaces are left out.", "known_error": "It usually reads low, and it failed its check on films. For about 55 bulk oxide glasses at room temperature, it gave a median 0.8 of the measured value, and 0.65 to 1.1 for eight in ten. About a quarter of those were measured as diffusivities, which we multiplied by our own heat capacities. For 19 oxide and nitride films the median was 0.8 too, but that range was 0.5 to 1.6, and it predicted the changes between one laboratory's films no better than assuming none. In–Zn and In–Ga–Zn oxides read 0.45 to 0.75, and no oxide of Hf or Zr could be checked. Other temperatures are nearly unchecked, and the cold values can be much lower still, as Si₃N₄'s was at 100 K.", "cautions": ["Some of these results are doubtful; see the notes after them."], "at_300_k_w_per_m_k": 1.2, "along_x_y_and_z_at_300_k_w_per_m_k": [1.15, 1.24, 1.2], "by_temperature_w_per_m_k": {"100 K": 0.464, "150 K": 0.729, "200 K": 0.93, "250 K": 1.08, "300 K": 1.2, "400 K": 1.36, "500 K": 1.46, "600 K": 1.52}, "notes_on_the_results": {"cautions": ["In this cell, halving or doubling the Gaussian changes the value at 100 K by 10%."]}}, "dielectric_response": {"method": "Perturbation theory in r²SCAN+rVV10 by our DFT code, on a shifted 2×2×2 mesh, with the ions' part from the harmonic modes at Γ. One soft mode can dominate that part in a cell.", "known_error": "These weren't themselves checked against measurements. In 356 oxide cells both constants were a median 2% above those of a method in VASP, whose static constant erred by about 25% against measured oxides. That one was 1.6 to 1.8 times too high for five of nine films with much La or Zr, and only 0.4 to 0.6 of the four highest measured constants, those of Nb₂O₅, SrTa₂O₆, LaLuO₃ and a bismuth borate.", "electronic_dielectric_constant": 3.08, "static_dielectric_constant": 6.25, "mean_born_charges_e": {"N": -2.2, "O": -1.83, "Si": 3.31}}, "run_times": ["r²SCAN+rVV10 relaxation, perturbation theory with a field and Allen–Feldman sums in our DFT code (99 atoms): 315 s on 16 vCPUs (AMD EPYC)."]}